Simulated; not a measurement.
{"formula": "FrGdSe4", "space_group": "P4/nbm", "property": "Mössbauer parameters", "of": {"nucleus": "155Gd"}, "method": {"name": "r²SCAN+rVV10", "program": "dft", "known_error": "In our tests its isomer shifts missed 17 measured ones by 0.02 mm/s on average, of a range of 0.7."}, "notes": ["The parameters are for atoms at rest. Velocities are for the γ ray of 86.5 keV. The coupling is eQVzz, for the ground level's tabulated quadrupole moment Q of +1270 mb (Stone, IAEA, INDC(NDS)-0833, 2021).", "The isomer shift is against a source in SmPd₃, from the density at the nucleus by a straight line that is fitted to the measured shifts of 17 sites. Thirteen of those sites are in closely related silicides, and none is in an oxide. In our tests on three metals, Vzz was 0.4 to 1.6 times the measured one.", "Spin–orbit coupling is left out, which can move the gradients at and beside Gd. In our tests it moved some heavy elements' by next to nothing, and Bi's in Bi₂Se₃ by over half.", "The gradients are those of the magnetic state, whose order, uneven filling of the orbitals or slight distortion can give a site a gradient or an asymmetry that the structure's symmetry forbids.", "The remaining notes are on the crystal's structure and ground state.", "Nearly all the compounds of Fr from which the hull is built are copies of like elements' compounds, so a missing competing phase is likelier than usual.", "r²SCAN+rVV10 can choose the wrong magnetic order, or give one to a crystal that really has none."], "caution": "The crystal's structure or ground state is in some doubt; see the notes after the results.", "values": {"sites": {"Gd": {"isomer_shift_mm_per_s": 0.58, "quadrupole_coupling_mm_per_s": 1.5, "Vzz_1e21_V_per_m2": 3.41, "asymmetry": 0, "Vzz_axis": "along c"}}}, "structure": {"origin_choice": 2, "cell": {"a": 6.307, "c": 9.097}, "sites": [["Fr", "2a", 0.25, 0.25, 0], ["Gd", "2b", 0.25, 0.25, 0.5], ["Se", "8m", 0.1155, 0.8845, 0.3111]], "relaxed_in": "r²SCAN+rVV10", "starting_structure": "a guess, made by putting other elements into another crystal's structure, with its cell estimated from like compounds, by learned potentials and a fit to DFT's volumes"}, "ground_state": {"method": "r²SCAN+rVV10", "program": "dft", "energy_above_hull_meV_per_atom": 0, "magnetic_order": "antiferromagnetic"}, "notes_on_the_results": {"notes": ["No hyperfine field is given, since in our tests at Eu and Gd its contact part was 3 to 8 times the whole measured field.", "The remaining notes are on the crystal's structure and ground state.", "At its size, the gap in r²SCAN+rVV10 is typically 20 to 40% too narrow, by our tests, and can be under half the real one."]}, "run_times": {"this_property": ["r²SCAN+rVV10 single point with electric field gradients (12 atoms, 100 k-points, spin-polarised): 8.0 min on 4 vCPUs (Intel Xeon)."]}}